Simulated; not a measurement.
{"conductor": "MoP (WC type)", "boundary": "(10-11) twin boundary", "disorientation_deg": 82, "series": ["The resistance of grain boundaries in MoP (WC type): twins by 180° on planes through [1-210]", "The resistance of grain boundaries in MoP (WC type): twins by 180° about the boundary's normal", "The resistance of the (10-11) twin boundary in WC type conductors"], "method": "Landauer transmission at zero bias between two semi-infinite perfect crystals, from plane-wave PAW DFT in our DFT code, in r²SCAN, PBEsol and LAK (the meta-GGA of Lebeda, Aschebrock and Kümmel), all on one structure. The junction's potential comes from a slab of 44 atoms, with about 15 Å or more of each crystal, k-points that span 57 Å or more, Fermi–Dirac occupations at 300 K and no search for lower electronic states. Each crystal's potential comes from a bulk run of its own. The plane waves fade out smoothly around 450 eV in r²SCAN, 300 eV in PBEsol and 570 eV in LAK. The conductance per area, G, is averaged over the electrons' energies at 300 K, with the atoms at rest, and is summed over 833 inequivalent k-points in r²SCAN, which the program refined. With G₁ and G₂ the perfect crystals' ballistic conductances, the specific resistance is 1/G − (1/G₁ + 1/G₂)/2, a formula that takes the arriving electrons' directions to be randomised. 1 fΩ m² is 10⁻¹⁵ Ω m². In r²SCAN, PBEsol and LAK we left out the program's second self-consistent run, at 300 K and on refined k-points.", "structure_found_by": "The clean boundary is flat, ordered and at 0 K. 917 trials on interatomic potentials, ranked by the learned potential PET-MAD, proposed its forms, at the crystal's own composition. r²SCAN relaxed the best in a periodic bicrystal, whose boundaries are about 13 Å apart, and this is the lowest that ended soundly, or the simplest that ties with it. It was then set between two perfect crystals at r²SCAN's lattice, which were held at the offset of that bicrystal's grains, and r²SCAN relaxed the 17 Å between them again, in a slab with about 7 Å or more of each.", "tests": "On 15 ordered grain boundaries in 11 conductors, 25 Å of each crystal in the slab changed the resistance by at most 0.5%. Relaxing a region about 10 Å thicker around each of those boundaries changed its resistance by at most 2%. As a second code, SIESTA with TBtrans repeated 200 of our smaller ordered boundaries in PBEsol, on the same structures and by the same formula. Of those, 95 had a guest, and 183 were drawn at random. It gave no result on 2 more. Our DFT code's whole resistance differed from SIESTA's by a median 1.3%, and by at most 20%.", "lab_check": "We found no usable measurement of the resistance of a boundary or fault in such a compound. On elemental metals' clean boundaries this method missed its lab check, as in earlier studies, since real polycrystals resisted up to several times as much.", "doubts": ["Some of these results are doubtful; see the notes after them."], "results": {"r²SCAN": {"specific_resistance_fOhm_m2": 1.45, "conductance_per_fOhm_m2": 0.3439, "perfect_crystal's_ballistic_conductance_per_fOhm_m2": 0.685, "percent_of_channels_reflected": 49.8, "program's_estimate_of_the_k_sum's_error_in_the_conductance_percent": 0.6}, "PBEsol": {"specific_resistance_fOhm_m2": 1.37, "conductance_per_fOhm_m2": 0.3581, "perfect_crystal's_ballistic_conductance_per_fOhm_m2": 0.701, "percent_of_channels_reflected": 48.9, "program's_estimate_of_the_k_sum's_error_in_the_conductance_percent": 0.6}, "LAK": {"specific_resistance_fOhm_m2": 1.54, "conductance_per_fOhm_m2": 0.3298, "perfect_crystal's_ballistic_conductance_per_fOhm_m2": 0.67, "percent_of_channels_reflected": 50.7, "program's_estimate_of_the_k_sum's_error_in_the_conductance_percent": 0.6}}, "range_across_methods_as_percent_of_their_mean": 11.9, "resistivity_that_one_such_boundary_across_a_line_every_10_nm_would_add_uOhm_cm": {"r²SCAN": 14.5, "PBEsol": 13.7, "LAK": 15.4}, "copper_calculated_likewise": {"boundary": "Σ5 (210)[001] symmetric tilt boundary", "specific_resistance_fOhm_m2": {"r²SCAN": 0.142, "PBEsol": 0.14, "LAK": 0.146}, "this_boundary's_over_that": {"r²SCAN": 10, "PBEsol": 9.8, "LAK": 11}}, "the_boundary": {"about": "In r²SCAN, for the clean boundary in the periodic bicrystal. A bond joins unlike atoms within 3.07 Å. An atom is disturbed if its neighbours lie, as a root mean square, over a tenth of the shortest bond from their places in either grain.", "lattice_constants_A": [3.235, 3.235, 3.181], "energy_J_m2": 0.954, "excess_volume_A3_per_A2": 0.06, "repeat's_area_A2": 13.7, "the_boundary's_plane_is": "no mirror or glide plane", "disturbed_atoms_per_nm2": 29.2, "net_bonds_missing_per_nm2": -7.3, "shortest_distances_A": {"bicrystal": {"Mo–Mo": 3.02, "Mo–P": 2.43, "P–P": 2.65}, "bulk": {"Mo–Mo": 3.18, "Mo–P": 2.45, "P–P": 3.18}}}, "its_electrons": {"method": "r²SCAN", "percent_reflected_at_0.15_eV_below_the_Fermi_level_at_it_and_0.15_eV_above": [48, 50, 53], "least_and_most_Bader_charge_e": {"between_the_crystals": {"P": [-0.83, -0.79], "Mo": [0.79, 0.83]}, "in_the_lower_crystal": {"Mo": 0.82, "P": -0.81}}}, "structure": {"repeat_in_the_plane_A": [[3.2352, 0.0, 0.0], [-1.6176, 4.2392, 0.0]], "lower_crystal": {"fills_the_heights_below_A": 4.383, "vectors_A": [[-3.2352, 0.0, 0.0], [-1.6176, -4.2392, 0.0], [1.6176, 1.8518, 2.1026]], "atoms_A": [["Mo", 0.809, 2.252, 5.609], ["P", -0.809, 1.675, 7.361]]}, "atoms_between_A": [["P", -0.809, 4.062, 5.258], ["Mo", 0.809, 2.255, 5.611], ["P", 2.426, 1.682, 7.367], ["Mo", -0.809, 4.111, 7.709], ["P", 0.809, 3.539, 9.449], ["Mo", 2.426, 1.724, 9.812], ["P", 0.809, 1.154, 11.604], ["Mo", 0.809, 3.564, 11.923], ["P", -0.809, 3.851, 13.761], ["Mo", 2.426, 1.432, 14.092], ["P", 0.809, 2.015, 15.829], ["Mo", -0.809, 3.836, 16.19], ["P", 2.426, 0.171, 17.941], ["Mo", 0.809, 1.979, 18.287], ["P", -0.809, 2.552, 20.037], ["Mo", 2.426, 0.125, 20.392]], "upper_crystal": {"fills_the_heights_above_A": 21.265, "vectors_A": [[3.2352, 0.0, 0.0], [1.6176, 4.2392, 0.0], [-1.6176, -1.8518, 2.1026]], "atoms_A": [["Mo", 0.809, 1.987, 18.286], ["P", 2.426, 2.564, 20.038]]}}, "notes_on_the_results": {"doubts": ["In the transmission's longer slab r²SCAN leaves a force of 0.11 eV/Å on a relaxed atom."]}, "run_times": ["r²SCAN relaxation between two leads, in our DFT code (28 atoms): 36 s on 16 vCPUs (AMD EPYC 9755).", "r²SCAN transmission in our DFT code (44 atoms): 721 s on 16 vCPUs (AMD EPYC 9755).", "PBEsol transmission in our DFT code (44 atoms): 695 s on 16 vCPUs (Intel Xeon).", "LAK transmission in our DFT code (44 atoms): 497 s on 16 vCPUs (AMD EPYC)."]}